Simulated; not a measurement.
{"formula": "BaAc2I8", "space_group": "C2/m", "property": "relaxed structure and formation energy", "method": {"name": "r²SCAN+rVV10", "program": "our DFT code", "known_error": "On layered crystals in our tests, it missed measured formation enthalpies by 0.08 eV per atom and volumes by 1.9% on average."}, "notes": ["The values with spin–orbit coupling rest on a further run, with no atom moved. All the others leave it out. In our tests on six compounds, our DFT code and VASP differed by 0.01 eV per atom on average in the coupling's effect on the formation energy.", "The hull is built from a list of measured and predicted phases of these elements, in the same method. Most of those were relaxed by a learned potential and then loosely by DFT, which in a few left the potential's cell as it was.", "A label such as I1 counts that element's sites, in the structure's order.", "The formation energy is relative to bcc Ba, fcc Ac and solid I₂.", "Our list of phases has no other structure of this formula, so none was compared.", "Actinium has no stable isotope, so this crystal is radioactive.", "The gap of a halide in r²SCAN+rVV10 is typically 25 to 35% too narrow, by our tests.", "With spin–orbit coupling a gap in r²SCAN+rVV10 is usually too narrow, so it needn't be nearer the real one than the gap without."], "structure": {"cell": {"a": 24.046, "b": 4.751, "c": 8.511, "beta": 87.18}, "sites": [["Ba", "2a", 0, 0, 0], ["Ac", "4i", 0.3364, 0, 0.6658], ["I", "4i", 0.1078, 0, 0.5617], ["I", "4i", 0.1456, 0, 0.0461], ["I", "4i", 0.2669, 0, 0.3133], ["I", "4i", 0.4761, 0, 0.7298]], "relaxed_in": "r²SCAN+rVV10", "before_relaxation": {"source": "a calculated one from the Alexandria database", "space_group": "C2/m", "cell": {"a": 25.331, "b": 4.753, "c": 9.301, "beta": 94.79}, "sites": [["Ba", "2a", 0, 0, 0], ["Ac", "4i", 0.339, 0, 0.6603], ["I", "4i", 0.1147, 0, 0.5397], ["I", "4i", 0.1383, 0, 0.0675], ["I", "4i", 0.2599, 0, 0.33], ["I", "4i", 0.4769, 0, 0.7376]]}}, "values": {"formation_energy_eV_per_atom": -1.852, "energy_above_hull_meV_per_atom": 62, "cohesive_energy_eV_per_atom": 3.81, "band_gap_eV": 3.0, "gap_is_direct": false, "least_direct_gap_eV": 3.1, "density_g_per_cm3": 5.49, "volume_Å3_per_atom": 44.14, "magnetic_order": "none", "formation_energy_with_spin_orbit_eV_per_atom": -1.831, "band_gap_with_spin_orbit_eV": 2.75, "least_direct_gap_with_spin_orbit_eV": 2.86, "dimensions_of_bonding": 2, "is_polar": false, "nearest_neighbours_Å": {"Ac–I": 3.31, "Ba–I": 3.38}, "neighbours": {"Ba": "8 I (4 at 3.38, 2 at 3.54 and 2 at 4.44 Å)", "Ac": "8 I at 3.31 to 3.51 Å", "I1": "2 Ac at 3.31 Å (92° apart) and 1 Ba at 4.44 Å", "I2": "2 Ac at 3.46 Å and 1 Ba at 3.54 Å", "I3": "3 Ac (2 at 3.44 and 1 at 3.51 Å)", "I4": "2 Ba at 3.38 Å and 1 Ac at 3.43 Å"}, "lowest_mixture_of_other_formulas": [{"formula": "AcI3", "space_group": "P6_3/m", "share_of_atoms": 0.727, "formation_energy_eV_per_atom": -1.845, "structure_is_by_analogy": true}, {"formula": "BaI2", "space_group": "Pnma", "share_of_atoms": 0.273, "formation_energy_eV_per_atom": -2.096, "structure_is_from": "the Materials Project"}], "energy_above_that_mixture_meV_per_atom": 62}, "notes_on_the_results": {"notes": ["DFT reaches this structure both by itself and after a learned potential has taken the relaxation's first steps. No distortion of lower symmetry was looked for, except any that an order of spins or orbitals brings, so the crystal may be unstable against one.", "Through its 8 I, Ba shares edges with 2 Ba and 4 Ac, and corners with 4 Ac. Through its 8 I, Ac shares faces with 2 Ac, edges with 2 Ba and 2 Ac, and corners with 2 Ba.", "The strongest bonds, judged by their lengths, form layers, and the shortest contact between those is I–I at 4.02 Å.", "No moments survive from a start with parallel spins.", "The band gap is indirect, from Γ to the zone-boundary point k = (1, 0, 0). At their nearest, the two edges' k-points lie 0.26 Å⁻¹ apart. The least direct gap lies at a point near k = (0.26, 0, −0.04). Here k is in the reciprocal axes of the conventional cell."]}, "run_times": {"relaxation_and_ground_state": ["The learned potential PET-MAD, first guess at the structure, which DFT may not use (11 atoms): 11 s on 4 vCPUs (AMD EPYC).", "Our DFT code, r²SCAN+rVV10 single point, 3 runs (11 atoms): from 79 s (15 k-points) to 2.2 min (25 k-points, spin-polarised) on 4 vCPUs (Intel Xeon), summing to 5.3 min.", "Our DFT code, r²SCAN+rVV10 relaxation, 5 runs (11 atoms): from 44 s (15 k-points, 3 steps) to 3.5 min (25 k-points, 15 steps) on 16 vCPUs (Intel Xeon), summing to 8.4 min.", "Our DFT code, r²SCAN+rVV10 single point with band energies, 3 runs (11 atoms, 25 k-points): from 16 s (bands at 75 k-points) to 29 s (bands at 22 k-points) on 16 vCPUs, summing to 73 s.", "Our DFT code, r²SCAN+rVV10+SOC single point with band energies, 2 runs (11 atoms, 15 k-points): 2.7 min (bands at 12 k-points) and 16 min (with a search for the band edges over many further k-points) on 16 vCPUs (Intel Xeon).", "Together these used 7.9 vCPU-hours."]}}